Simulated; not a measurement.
{"formula": "SrCaGaAl", "space_group": "Amm2", "property": "optical response and colour of a metal", "method": {"name": "r²SCAN", "program": "dft", "known_error": "In our tests on 21 metals, its reflectance near 633 nm missed the measured one by 4 percentage points in the median, but by 19 to 28 in copper, TiN and AuAl₂, and in an earlier test by 38 in VN."}, "notes": ["The spectrum is that of independent particles, without local fields or spin–orbit coupling. The free electrons' damping isn't calculated, but taken as 0.1 eV. The transitions between bands are smeared by 0.1 eV, and their lifetimes, which would smooth peaks and dips, are left out.", "A reflectance is a flat surface's at normal incidence, and the colour is that of its mirror reflection in daylight. They and ε are means over polarisations. The film is free-standing and has that mean ε, and the sunlight is AM1.5G. The sphere is far smaller than the wavelength, and a value for a range is a mean over photon energy.", "The lowest plasmon is taken as the first energy at which ε₁ rises through zero with an ε₂ under 2, or under 5 if that zero is sharp. The strongest peak of energy loss can lie far higher. Over 8 eV ε₁ often grazes zero, so the plasmon can be many eV wide, and another zero could have counted. Its energy hasn't been tested against measurement."], "values": {"unscreened_plasma_energy_of_free_electrons_eV": 3.24, "least_unscreened_plasma_energy_over_polarisations_eV": 2.62, "polarisation_of_plasmon_and_onset": "along a", "lowest_plasmon_eV": 10.77, "interband_onset_eV": null, "reflectance_percent": {"450 nm": 40, "550 nm": 48, "633 nm": 45, "650 nm": 47}, "permittivity_at_633_nm": {"ε1": -1.1, "ε2": 11}, "interband_ε2": {"0.5 eV": 26, "0.75 eV": 18, "1 eV": 19, "1.25 eV": 21, "1.5 eV": 17, "2 eV": 11, "3 eV": 7.2, "5 eV": 5.2}, "plasmonic_quality_−ε1/ε2_at_633_nm": 0.09, "colour_CIELAB": {"L*": 74, "a*": -3, "b*": 5, "C*": 6}, "sunlight_absorbed_by_an_opaque_piece_percent": 50, "daylight_through_a_10_nm_film_percent": 38, "width_of_hyperbolic_range_eV": 0.0, "absorption_of_a_small_sphere_in_water_um2_per_um3": {"400 to 700 nm": 25, "700 to 1350 nm": 8.3}, "mean_interband_ε2_from_800_to_2500_nm": 20}, "structure": {"cell": {"a": 4.388, "b": 4.672, "c": 11.759}, "sites": [["Sr", "2a", 0, 0, 0], ["Ca", "2b", 0.5, 0, 0.2821], ["Ga", "2b", 0.5, 0, 0.5898], ["Al", "2a", 0, 0, 0.7054]], "relaxed_in": "r²SCAN", "starting_structure": "a calculated one from the Alexandria database"}, "ground_state": {"method": "r²SCAN", "program": "dft", "energy_above_hull_meV_per_atom": 41, "magnetic_order": "none"}, "notes_on_the_results": {"notes": ["The free electrons' plasma energy is 3.24 eV (3.6 along a, 3.4 along b and 2.6 along c). The plasmon is given for light polarised along a, where the crystal conducts best. That polarisation's ε₁ first rises through zero at 0.68 eV, but with an ε₂ of 21 that is too damped to count as a plasmon. The lowest zero that is sharp, or has little loss, is the plasmon at 10.77 eV.", "Up to 8 eV, the mean ε₂ of the transitions between bands has a local peak of 7.3 at 3.7 eV. For light polarised along a, the ε₂ of the transitions between bands is already over 1 at 0.3 eV, the lowest energy that is looked at, so no onset is given. A clear window, in which it stays under 1 just above the plasmon, is looked for only where the plasmon lies under 5 eV.", "At 633 nm, by axis, ε is −2.9 + 9.7i along a, 3.0 + 7.3i along b and −3.2 + 17i along c. Depending on the polarisation, it reflects 49% along a, 31% along b and 55% along c, a contrast of 24 points.", "The absorption of a small sphere of it in water has no strong, clear peak between 0.5 and 5 eV, but rises to 92 μm² per μm³ by 5 eV. The sphere's plasmon needs ε₁ near −3.5 and a small ε₂.", "From 1.20 eV to 2.29 eV, ε₁ is negative for one polarisation and positive for another, and that is the widest of several such stretches. But to count as hyperbolic it has to be larger in size than ε₂ in both, and no such range is 0.05 eV wide. Within that stretch it comes nearest at 1.93 eV, where ε is −3.7 + 9.7i along a, 2.5 + 7.1i along b and −3.1 + 17i along c."]}, "run_times": {"this_property": ["r²SCAN single point with independent-particle optics (4 atoms, 480 k-points, 240-point k-mesh for the optics, 63 bands, k·p interpolation between the k-points): 49 s on 4 vCPUs (AMD EPYC)."]}}